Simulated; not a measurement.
{"material": "Al₀.₈₁₂₅Ga₀.₁₈₇₅As₀.₈₇₅Sb₀.₁₂₅/Cd₀.₃₁₂₅Mg₀.₆₈₇₅S₀.₉₃₇₅Se₀.₀₆₂₅ on Ge(110)", "family": "junctions between semiconductors of different families", "design": {"substrate": "Ge", "face": "110", "first": "Al0.8125Ga0.1875As0.875Sb0.125", "second": "Cd0.3125Mg0.6875S0.9375Se0.0625"}, "junction": "Al₀.₈₁₂₅Ga₀.₁₈₇₅As₀.₈₇₅Sb₀.₁₂₅/Cd₀.₃₁₂₅Mg₀.₆₈₇₅S₀.₉₃₇₅Se₀.₀₆₂₅ on Ge(110)", "substrate": "Ge", "face": "110", "method": "VASP. Each layer is strained to the substrate's lattice and relaxed in r²SCAN+rVV10. Its band edges are HSE06's, plus the shift that spin–orbit coupling gives the valence edge in r²SCAN. A superlattice of the two, relaxed in r²SCAN, lines them up. An alloy's conduction edge is the centre of its lowest unfolded valley. Its valence edge comes from the centre of its cell's three top levels, split again by the standard three-band formula, with its parents' calculated splitting under this strain and the cell's own strength of spin–orbit coupling.", "check_against_measurements": {"summary": "Against 14 measured junctions between families, the barrier for holes missed by 0.38 eV on average and by up to 0.75. Ten have germanium or its tin alloy as one side, six of them from one laboratory, and all ten steps came out too large in size. Only two join a III–V to a II–VI, and both came out about 0.2 eV too small. The other two, with silicon and copper chloride, came out 0.6 eV too small, and silicon-rich layers were left out of these rules after that was seen. Ten were measured on (001), where the offset depends on the interface's make-up, and all were calculated on (110). Barriers for electrons missed by 0.34 on average, their changes were no better than predicting none, and the gaps weren't scored.", "properties": {"barrier for holes": {"bar": "missed, with values 0.38 eV off on average against a bar of 0.34, though its error in a change is 0.17 where predicting no change has 0.49", "least_change_taken_as_resolved": "0.65 eV"}}, "failed": {"barrier for electrons": "an error in a change of 0.34 eV, against a bar of 0.17 and 0.33 for predicting no change"}}, "limits": "The atoms are at rest and the interfaces abrupt. Each layer is taken as coherent and uniform, whether or not it could be grown so. This method's gaps are mostly too small, by up to about 0.3 eV in cubic III–V compounds, 0.5 in cubic II–VI ones and 0.9 in ZnO, so it can close a narrow gap that is really open. Real interfaces between families mix and dope each other, which is left out. Against the centre of the top levels in cells of 256 atoms, in r²SCAN without spin–orbit coupling, an alloy's valence edge was mostly within 0.04 eV, but up to 0.12 too low in alloys of very unlike anions, whose highest, partly localised level lay up to 0.18 above it. The small cell also mixes the valleys, so the conduction edge can lie 0.3 eV above the cell's lowest level, and is then uncertain by about 0.1.", "definition": "A barrier is the step in energy that a carrier meets in passing from the first layer into the second, as the mean of the superlattice's two interfaces. For electrons it is the second layer's conduction edge less the first's, and for holes the first layer's valence edge less the second's.", "barriers_eV": {"HSE06": {"electrons": -0.289, "holes": 2.029}, "HSE06 with spin–orbit coupling": {"electrons": -0.289, "holes": 2.119}}, "alignment_as_calculated": "of type II, with electrons in the second layer and holes in the first, whose edges lie 1.32 eV apart, though its smaller barrier is near enough to zero for the method's error to change the type", "first_layer": {"material": "Al0.8125Ga0.1875As0.875Sb0.125", "cell": "one special quasirandom structure of 32 atoms", "unstrained_a_by_Vegards_law_A": 5.724, "mean_strain_in_plane_percent": -1.29, "strain_along_growth_axis_percent": 0.86, "mean_tensile_stress_in_plane_GPa": -2.1, "mean_bond_lengths_A": {"Al–As": 2.448, "Al–Sb": 2.586, "Ga–As": 2.449, "Ga–Sb": 2.581}, "band_gap_eV": {"HSE06": 1.716, "HSE06 with spin–orbit coupling": 1.611}, "HSE06_valleys_above_conduction_edge_eV": {"X": [0.1, 0.06, 0.0], "Δ": [0.2, 0.19, 0.1], "L": [0.73, 0.76, 0.53, 0.55], "Γ": [0.6]}, "splitting_of_top_two_valence_bands_from_its_parents_under_this_strain_eV": 0.099, "small_cells_own_highest_level_above_the_valence_edge_eV": 0.009, "structure_before_relaxing": {"cell_A": [[7.99, 0.0, 0.0], [0.0, 11.3, 0.0], [0.0, 0.0, 8.158]], "symbols": ["Al", "As", "Al", "As", "Al", "As", "Al", "As", "Al", "As", "Al", "As", "Al", "Sb", "Al", "As", "Al", "As", "Ga", "Sb", "Al", "As", "Ga", "As", "Al", "As", "Ga", "As", "Al", "As", "Al", "As"], "positions_A": [[0.0, 0.0, 1.02], [0.0, 1.412, 3.059], [1.998, 2.825, 3.059], [1.998, 4.238, 1.02], [0.0, 0.0, 5.099], [0.0, 1.412, 7.139], [1.998, 2.825, 7.139], [1.998, 4.238, 5.099], [0.0, 5.65, 1.02], [0.0, 7.062, 3.059], [1.998, 8.475, 3.059], [1.998, 9.888, 1.02], [0.0, 5.65, 5.099], [0.0, 7.062, 7.139], [1.998, 8.475, 7.139], [1.998, 9.888, 5.099], [3.995, 0.0, 1.02], [3.995, 1.412, 3.059], [5.993, 2.825, 3.059], [5.993, 4.238, 1.02], [3.995, 0.0, 5.099], [3.995, 1.412, 7.139], [5.993, 2.825, 7.139], [5.993, 4.238, 5.099], [3.995, 5.65, 1.02], [3.995, 7.062, 3.059], [5.993, 8.475, 3.059], [5.993, 9.888, 1.02], [3.995, 5.65, 5.099], [3.995, 7.062, 7.139], [5.993, 8.475, 7.139], [5.993, 9.888, 5.099]]}, "structure_after_relaxing": {"cell_A": [[7.99, 0.0, 0.0], [0.0, 11.3, 0.0], [0.0, 0.0, 8.165]], "symbols": ["Al", "As", "Al", "As", "Al", "As", "Al", "As", "Al", "As", "Al", "As", "Al", "Sb", "Al", "As", "Al", "As", "Ga", "Sb", "Al", "As", "Ga", "As", "Al", "As", "Ga", "As", "Al", "As", "Al", "As"], "positions_A": [[-0.004, 0.01, 1.021], [0.018, 1.373, 3.076], [2.012, 2.806, 3.068], [2.029, 4.189, 1.037], [0.009, -0.009, 5.101], [0.018, 1.373, 7.128], [1.998, 2.827, 7.137], [2.018, 4.198, 5.086], [0.113, 5.662, 1.131], [0.02, 7.091, 3.092], [2.006, 8.518, 3.08], [2.011, 9.91, 1.039], [0.001, 5.567, 5.006], [0.007, 7.071, 7.127], [2.088, 8.594, 7.13], [2.011, 9.912, 5.086], [3.996, 0.031, 1.036], [3.973, 1.37, 3.076], [5.976, 2.728, 3.141], [5.98, 4.207, 1.033], [3.984, 0.012, 5.088], [3.978, 1.375, 7.129], [5.995, 2.756, 7.057], [5.972, 4.197, 5.081], [3.899, 5.747, 1.021], [3.978, 7.08, 3.081], [5.986, 8.49, 3.062], [5.977, 9.909, 1.038], [3.991, 5.653, 5.095], [3.976, 7.075, 7.12], [5.892, 8.569, 7.146], [5.977, 9.908, 5.087]]}}, "second_layer": {"material": "Cd0.3125Mg0.6875S0.9375Se0.0625", "cell": "one special quasirandom structure of 32 atoms", "unstrained_a_by_Vegards_law_A": 5.732, "mean_strain_in_plane_percent": -1.43, "strain_along_growth_axis_percent": 1.42, "mean_tensile_stress_in_plane_GPa": -1.2, "mean_bond_lengths_A": {"Cd–S": 2.526, "Cd–Se": 2.611, "Mg–S": 2.439, "Mg–Se": 2.526}, "band_gap_eV": {"HSE06": 3.456, "HSE06 with spin–orbit coupling": 3.441}, "HSE06_valleys_above_conduction_edge_eV": {"Γ": [0.0], "X": [1.05, 1.05, 0.98], "Δ": [1.22, 1.22, 1.16], "L": [1.82, 1.82, 1.64, 1.63]}, "splitting_of_top_two_valence_bands_from_its_parents_under_this_strain_eV": 0.065, "small_cells_own_highest_level_above_the_valence_edge_eV": -0.004, "structure_before_relaxing": {"cell_A": [[7.99, 0.0, 0.0], [0.0, 11.3, 0.0], [0.0, 0.0, 8.177]], "symbols": ["Cd", "S", "Mg", "S", "Cd", "S", "Mg", "S", "Mg", "S", "Mg", "S", "Mg", "S", "Mg", "S", "Mg", "S", "Cd", "S", "Cd", "S", "Mg", "Se", "Mg", "S", "Mg", "S", "Mg", "S", "Cd", "S"], "positions_A": [[0.0, 0.0, 1.022], [0.0, 1.412, 3.066], [1.998, 2.825, 3.066], [1.998, 4.238, 1.022], [0.0, 0.0, 5.11], [0.0, 1.412, 7.155], [1.998, 2.825, 7.155], [1.998, 4.238, 5.11], [0.0, 5.65, 1.022], [0.0, 7.062, 3.066], [1.998, 8.475, 3.066], [1.998, 9.888, 1.022], [0.0, 5.65, 5.11], [0.0, 7.062, 7.155], [1.998, 8.475, 7.155], [1.998, 9.888, 5.11], [3.995, 0.0, 1.022], [3.995, 1.412, 3.066], [5.993, 2.825, 3.066], [5.993, 4.238, 1.022], [3.995, 0.0, 5.11], [3.995, 1.412, 7.155], [5.993, 2.825, 7.155], [5.993, 4.238, 5.11], [3.995, 5.65, 1.022], [3.995, 7.062, 3.066], [5.993, 8.475, 3.066], [5.993, 9.888, 1.022], [3.995, 5.65, 5.11], [3.995, 7.062, 7.155], [5.993, 8.475, 7.155], [5.993, 9.888, 5.11]]}, "structure_after_relaxing": {"cell_A": [[7.99, 0.0, 0.0], [0.0, 11.3, 0.0], [0.0, 0.0, 8.221]], "symbols": ["Cd", "S", "Mg", "S", "Cd", "S", "Mg", "S", "Mg", "S", "Mg", "S", "Mg", "S", "Mg", "S", "Mg", "S", "Cd", "S", "Cd", "S", "Mg", "Se", "Mg", "S", "Mg", "S", "Mg", "S", "Cd", "S"], "positions_A": [[0.049, -0.022, 1.023], [0.073, 1.445, 3.073], [1.999, 2.908, 3.081], [1.989, 4.247, 1.033], [0.022, 0.012, 5.144], [0.027, 1.473, 7.205], [2.0, 2.906, 7.196], [2.001, 4.242, 5.134], [0.005, 5.674, 1.03], [0.007, 7.047, 3.066], [2.005, 8.451, 3.064], [2.08, 9.787, 1.021], [0.064, 5.728, 5.135], [0.068, 7.011, 7.211], [2.0, 8.467, 7.201], [2.003, 9.744, 5.134], [3.986, -0.003, 1.025], [3.903, 1.395, 3.014], [5.969, 2.843, 3.011], [5.989, 4.301, 0.948], [3.971, 0.041, 5.15], [3.969, 1.437, 7.268], [5.99, 2.798, 7.253], [5.99, 4.274, 5.196], [3.977, 5.666, 1.032], [3.993, 7.034, 3.068], [5.991, 8.443, 3.081], [5.947, 9.865, 1.096], [3.932, 5.728, 5.135], [3.918, 6.993, 7.209], [5.981, 8.449, 7.216], [5.985, 9.817, 5.089]]}}, "superlattice_before_relaxing": {"cell_A": [[7.99, 0.0, 0.0], [0.0, 11.3, 0.0], [0.0, 0.0, 32.772]], "symbols": ["Al", "As", "Al", "As", "Al", "As", "Al", "As", "Al", "As", "Al", "As", "Al", "Sb", "Al", "As", "Al", "As", "Ga", "Sb", "Al", "As", "Ga", "As", "Al", "As", "Ga", "As", "Al", "As", "Al", "As", "Al", "As", "Al", "As", "Al", "As", "Al", "As", "Al", "As", "Al", "As", "Al", "Sb", "Al", "As", "Al", "As", "Ga", "Sb", "Al", "As", "Ga", "As", "Al", "As", "Ga", "As", "Al", "As", "Al", "As", "Cd", "S", "Mg", "S", "Cd", "S", "Mg", "S", "Mg", "S", "Mg", "S", "Mg", "S", "Mg", "S", "Mg", "S", "Cd", "S", "Cd", "S", "Mg", "Se", "Mg", "S", "Mg", "S", "Mg", "S", "Cd", "S", "Cd", "S", "Mg", "S", "Cd", "S", "Mg", "S", "Mg", "S", "Mg", "S", "Mg", "S", "Mg", "S", "Mg", "S", "Cd", "S", "Cd", "S", "Mg", "Se", "Mg", "S", "Mg", "S", "Mg", "S", "Cd", "S"], "positions_A": [[7.987, 0.01, 1.021], [0.018, 1.373, 3.076], [2.012, 2.806, 3.068], [2.029, 4.189, 1.037], [0.009, 11.291, 5.101], [0.018, 1.373, 7.128], [1.998, 2.827, 7.137], [2.018, 4.198, 5.086], [0.113, 5.662, 1.131], [0.02, 7.091, 3.092], [2.006, 8.518, 3.08], [2.011, 9.91, 1.039], [0.001, 5.567, 5.006], [0.007, 7.071, 7.127], [2.088, 8.594, 7.13], [2.011, 9.912, 5.086], [3.996, 0.031, 1.036], [3.973, 1.37, 3.076], [5.976, 2.728, 3.141], [5.98, 4.207, 1.033], [3.984, 0.012, 5.088], [3.978, 1.375, 7.129], [5.995, 2.756, 7.057], [5.972, 4.197, 5.081], [3.899, 5.747, 1.021], [3.978, 7.08, 3.081], [5.986, 8.49, 3.062], [5.977, 9.909, 1.038], [3.991, 5.653, 5.095], [3.976, 7.075, 7.12], [5.892, 8.569, 7.146], [5.977, 9.908, 5.087], [7.987, 0.01, 9.186], [0.018, 1.373, 11.24], [2.012, 2.806, 11.232], [2.029, 4.189, 9.202], [0.009, 11.291, 13.265], [0.018, 1.373, 15.293], [1.998, 2.827, 15.301], [2.018, 4.198, 13.25], [0.113, 5.662, 9.295], [0.02, 7.091, 11.257], [2.006, 8.518, 11.244], [2.011, 9.91, 9.204], [0.001, 5.567, 13.171], [0.007, 7.071, 15.291], [2.088, 8.594, 15.295], [2.011, 9.912, 13.25], [3.996, 0.031, 9.2], [3.973, 1.37, 11.241], [5.976, 2.728, 11.305], [5.98, 4.207, 9.198], [3.984, 0.012, 13.253], [3.978, 1.375, 15.294], [5.995, 2.756, 15.222], [5.972, 4.197, 13.246], [3.899, 5.747, 9.186], [3.978, 7.08, 11.245], [5.986, 8.49, 11.227], [5.977, 9.909, 9.202], [3.991, 5.653, 13.26], [3.976, 7.075, 15.285], [5.892, 8.569, 15.31], [5.977, 9.908, 13.252], [0.049, 11.278, 17.353], [0.073, 1.445, 19.403], [1.999, 2.908, 19.411], [1.989, 4.247, 17.363], [0.022, 0.012, 21.473], [0.027, 1.473, 23.534], [2.0, 2.906, 23.526], [2.001, 4.242, 21.463], [0.005, 5.674, 17.359], [0.007, 7.047, 19.395], [2.005, 8.451, 19.393], [2.08, 9.787, 17.35], [0.064, 5.728, 21.465], [0.068, 7.011, 23.54], [2.0, 8.467, 23.53], [2.003, 9.744, 21.464], [3.986, 11.297, 17.354], [3.903, 1.395, 19.343], [5.969, 2.843, 19.341], [5.989, 4.301, 17.277], [3.971, 0.041, 21.479], [3.969, 1.437, 23.598], [5.99, 2.798, 23.583], [5.99, 4.274, 21.525], [3.977, 5.666, 17.361], [3.993, 7.034, 19.398], [5.991, 8.443, 19.41], [5.947, 9.865, 17.425], [3.932, 5.728, 21.464], [3.918, 6.993, 23.539], [5.981, 8.449, 23.545], [5.985, 9.817, 21.418], [0.049, 11.278, 25.574], [0.073, 1.445, 27.624], [1.999, 2.908, 27.632], [1.989, 4.247, 25.584], [0.022, 0.012, 29.695], [0.027, 1.473, 31.756], [2.0, 2.906, 31.747], [2.001, 4.242, 29.685], [0.005, 5.674, 25.58], [0.007, 7.047, 27.617], [2.005, 8.451, 27.614], [2.08, 9.787, 25.571], [0.064, 5.728, 29.686], [0.068, 7.011, 31.761], [2.0, 8.467, 31.751], [2.003, 9.744, 29.685], [3.986, 11.297, 25.575], [3.903, 1.395, 27.565], [5.969, 2.843, 27.562], [5.989, 4.301, 25.499], [3.971, 0.041, 29.701], [3.969, 1.437, 31.819], [5.99, 2.798, 31.804], [5.99, 4.274, 29.747], [3.977, 5.666, 25.583], [3.993, 7.034, 27.619], [5.991, 8.443, 27.632], [5.947, 9.865, 25.646], [3.932, 5.728, 29.685], [3.918, 6.993, 31.76], [5.981, 8.449, 31.766], [5.985, 9.817, 29.64]]}, "superlattice_after_relaxing": {"cell_A": [[7.99, 0.0, 0.0], [0.0, 11.3, 0.0], [0.0, 0.0, 32.772]], "symbols": ["Al", "As", "Al", "As", "Al", "As", "Al", "As", "Al", "As", "Al", "As", "Al", "Sb", "Al", "As", "Al", "As", "Ga", "Sb", "Al", "As", "Ga", "As", "Al", "As", "Ga", "As", "Al", "As", "Al", "As", "Al", "As", "Al", "As", "Al", "As", "Al", "As", "Al", "As", "Al", "As", "Al", "Sb", "Al", "As", "Al", "As", "Ga", "Sb", "Al", "As", "Ga", "As", "Al", "As", "Ga", "As", "Al", "As", "Al", "As", "Cd", "S", "Mg", "S", "Cd", "S", "Mg", "S", "Mg", "S", "Mg", "S", "Mg", "S", "Mg", "S", "Mg", "S", "Cd", "S", "Cd", "S", "Mg", "Se", "Mg", "S", "Mg", "S", "Mg", "S", "Cd", "S", "Cd", "S", "Mg", "S", "Cd", "S", "Mg", "S", "Mg", "S", "Mg", "S", "Mg", "S", "Mg", "S", "Mg", "S", "Cd", "S", "Cd", "S", "Mg", "Se", "Mg", "S", "Mg", "S", "Mg", "S", "Cd", "S"], "positions_A": [[8.023, 0.106, 1.099], [0.022, 1.559, 3.077], [2.005, 3.007, 3.073], [1.994, 4.353, 1.041], [0.013, 11.464, 5.098], [0.022, 1.549, 7.123], [1.998, 3.005, 7.153], [2.021, 4.37, 5.104], [0.094, 5.828, 1.001], [0.016, 7.243, 3.004], [2.001, 8.674, 3.109], [1.993, 9.99, 1.053], [0.002, 5.733, 4.95], [0.006, 7.234, 7.091], [2.085, 8.764, 7.151], [2.016, 10.082, 5.105], [3.962, 0.092, 1.069], [3.972, 1.558, 3.03], [5.985, 2.935, 3.128], [5.996, 4.323, 0.961], [3.983, 0.199, 5.062], [3.977, 1.55, 7.118], [5.996, 2.931, 7.078], [5.973, 4.366, 5.095], [3.901, 5.816, 1.049], [3.981, 7.239, 3.059], [5.99, 8.649, 3.119], [5.995, 10.068, 1.118], [3.994, 5.824, 5.085], [3.977, 7.248, 7.113], [5.894, 8.741, 7.17], [5.975, 10.087, 5.12], [7.989, 0.184, 9.172], [0.025, 1.541, 11.221], [2.016, 2.981, 11.254], [2.03, 4.366, 9.22], [0.008, 11.468, 13.242], [0.006, 1.61, 15.207], [2.026, 2.959, 15.278], [2.023, 4.388, 13.268], [0.117, 5.845, 9.286], [0.027, 7.274, 11.257], [2.005, 8.713, 11.285], [2.01, 10.084, 9.225], [0.01, 5.773, 13.191], [-0.003, 7.128, 15.401], [2.09, 8.619, 15.307], [2.01, 10.074, 13.336], [3.997, 0.203, 9.189], [3.97, 1.529, 11.24], [5.977, 2.89, 11.34], [5.982, 4.381, 9.229], [3.988, 0.193, 13.268], [3.991, 1.534, 15.308], [5.964, 2.94, 15.214], [5.973, 4.404, 13.262], [3.9, 5.926, 9.179], [3.972, 7.27, 11.227], [5.988, 8.669, 11.255], [5.98, 10.084, 9.222], [3.989, 5.854, 13.234], [4.002, 7.166, 15.288], [5.905, 8.638, 15.296], [5.982, 10.077, 13.3], [0.007, 11.282, 17.193], [0.078, 1.268, 19.397], [2.013, 2.7, 19.401], [2.031, 4.072, 17.335], [0.019, -0.154, 21.471], [0.018, 1.307, 23.542], [2.012, 2.714, 23.517], [2.002, 4.051, 21.448], [0.004, 5.448, 17.522], [0.015, 6.89, 19.488], [2.001, 8.302, 19.353], [2.073, 9.741, 17.339], [0.078, 5.546, 21.517], [0.073, 6.84, 23.574], [2.0, 8.3, 23.521], [1.995, 9.567, 21.449], [3.994, 11.248, 17.343], [3.911, 1.22, 19.397], [5.973, 2.654, 19.321], [5.958, 4.141, 17.269], [3.974, -0.157, 21.508], [3.976, 1.257, 23.613], [5.979, 2.638, 23.562], [5.987, 4.11, 21.501], [3.986, 5.592, 17.326], [3.979, 6.881, 19.406], [5.988, 8.268, 19.337], [5.923, 9.749, 17.341], [3.916, 5.554, 21.456], [3.911, 6.818, 23.536], [5.98, 8.278, 23.506], [5.991, 9.631, 21.364], [0.029, 11.125, 25.6], [0.072, 1.281, 27.666], [2.01, 2.728, 27.621], [1.997, 4.055, 25.573], [0.021, -0.196, 29.717], [0.056, 1.249, 31.84], [1.998, 2.786, 31.764], [2.004, 4.065, 29.671], [0.022, 5.481, 25.594], [0.009, 6.854, 27.622], [2.004, 8.252, 27.569], [2.064, 9.624, 25.558], [0.077, 5.549, 29.698], [0.084, 6.936, 31.744], [1.997, 8.445, 31.778], [1.998, 9.551, 29.62], [3.974, 11.118, 25.585], [3.911, 1.222, 27.571], [5.97, 2.689, 27.526], [5.988, 4.141, 25.469], [3.972, -0.189, 29.676], [3.938, 1.242, 31.809], [5.991, 2.55, 31.696], [5.986, 4.112, 29.71], [3.968, 5.489, 25.583], [3.986, 6.836, 27.633], [5.986, 8.239, 27.598], [5.935, 9.683, 25.627], [3.918, 5.563, 29.732], [3.913, 6.942, 31.788], [5.996, 8.461, 31.89], [5.99, 9.614, 29.596]]}, "run_times": ["r²SCAN+rVV10 relaxation of a strained layer in VASP, 2 runs (32 atoms): 1,665 to 2,487 s each on 16 vCPUs (AMD EPYC).", "r²SCAN and HSE06 levels of a strained layer in VASP, 2 runs (32 atoms): 840 to 1,137 s each on 16 vCPUs (AMD EPYC).", "r²SCAN levels of a strained layer, without and with spin–orbit coupling, in VASP, 2 runs (32 atoms): 452 to 511 s each on 16 vCPUs (AMD EPYC).", "r²SCAN relaxation of the superlattice in VASP (128 atoms): 3,338 s on 60 vCPUs (AMD EPYC)."]}